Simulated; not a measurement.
{"material": "amorphous SiO₂/largely crystalline HfO₂ with an oxide layer of 75% Th and 25% Sr", "family": "dipole layers between amorphous silica and largely crystalline hafnia", "design": {"dopant": "Sr", "codopant": "Th", "share": 75}, "added_cations_1e14_per_cm2": {"Sr": 1.81, "Th": 5.44}, "method": "Learned potentials made this structure. NEP89 quenched the two films, and PET-MAD relaxed them, and then, with every mass set to 25 u, melted the middle of the stack at 5000 K, held it at 3200 K for 4.5 ps, cooled it to 1400 K in 9 ps and then to 100 K, and relaxed it. r²SCAN at 500 eV (PAW, Γ point, dipole correction) then relaxed it for up to 12 steps, towards 0.12 eV/Å. Atoms tagged 0 stayed where the potentials put them, and those tagged 2 moved as one body. The undoped stacks' and crystalline oxides' values were calculated beforehand in the DFT code, with the same PAW files. A threshold shift is the vacuum step of a blank, which is the same stack with a layer of HfO₂, less this stack's.", "check_against_measurements": "This method missed its check: for six elements, differences between mean shifts were 0.32 V off, where 0.25 was allowed and predicting no change gives 0.44. That supports a large change's direction, and not its size. The other quantities are unchecked. Measured with Sr alone, in other stacks: the most negative of five caps of unknown dose (Kirsch et al., Applied Physics Letters, 2008), whose shifts were 0.25 to 0.6 V in size (Sivasubramani et al., VLSI Symposium 2007). No measured shift was compared for Th.", "limits": "There is no silicon channel, gate metal or fixed charge, and the layer was put at the interface by hand. The potentials have no explicit long-range electrostatics. PET-MAD's energies favour large dipoles more than r²SCAN's do, so it probably exaggerates differences between layers. The slab's free faces can set its gap. The melt's height is fixed by an assumed volume for each oxide, which the added thickness mostly repeats.", "note": "This is one small glass. Its step scatters from glass to glass by 0.6 to 1.2 V, depending on the layer, so only the mean of many is a prediction. A state's shares are as the DFT code divides it among the atoms, and another division would give other shares.", "zero_of_the_shifts": "The blank only adds HfO₂ to HfO₂, which should shift nothing, yet its vacuum step lies 0.26 ± 0.05 V from that of the stack with no layer, for an unknown cause. So the zero of these shifts is unsure by about that much, and those from the blank were mostly more negative than the measured ones.", "threshold_shift_of_all_cells_V": {"mean": -0.555, "standard_error": 0.072, "cells": 128, "mean_from_the_stack_with_no_layer": -0.291}, "r2SCAN": {"vacuum_step_hafnia_less_silica_eV": -2.588, "slab_gap_eV": 2.179, "highest_filled_state_shares": {"Si": 0.03, "O": 0.95, "Hf": 0.0, "Sr": 0.02, "Th": 0.0}, "lowest_empty_state_shares": {"Si": 0.0, "O": 0.43, "Hf": 0.56, "Sr": 0.0, "Th": 0.01}, "threshold_shift_V": 0.805, "largest_force_left_eV_per_angstrom": 0.095, "dopants": {"Sr": {"effective_coordination_number": 4.82, "oxygen_bond_angstrom": 2.534, "share_of_its_oxygens_on_Si": 0.67, "share_of_its_oxygens_on_Hf": 0.25}, "Th": {"effective_coordination_number": 5.52, "oxygen_bond_angstrom": 2.318, "share_of_its_oxygens_on_Si": 0.48, "share_of_its_oxygens_on_Hf": 0.48}}, "Si_O_Si_bridges": 41, "oxygens_on_one_Si": 15, "O_O_bonds": 0}, "structure_from_the_learned_potentials": {"cell_angstrom": [10.5, 10.5, 30.0], "elements": "Si Si Si O O Si O Si O O O O O Si O Si O Si O O O Si O O Si O O O O O Si Si Si O Si Si O Si O O O O Si O Si O O O O O Si Si O O O Si Si O O O Si O O Si O O O O O O O O O O Hf O Hf Hf Hf O O Hf O O O O O O Hf Hf O Hf Hf O O Hf Hf O O Hf Hf Hf O O O Hf O Hf O Hf Hf O O O O O Hf O O Hf O O O O O O O O O O Hf O O O O O Hf O O Hf O O O Hf O Sr Th O O O O Th O O Th Th Sr O Th O O O O O Th O", "tags": "0111111110000101010111011111001000110011111001111100000000010000100101112111222211211221122121221212212121112212111211221111212112112221212222211111111111111111111111", "positions_angstrom": [[6.223, 4.49, 6.739], [6.382, 4.339, 9.822], [8.535, 2.555, 10.831], [10.471, 3.921, 13.588], [6.819, 6.658, 13.255], [1.565, 5.756, 10.556], [0.925, 5.166, 9.221], [2.756, 1.038, 16.183], [1.836, 4.523, 11.499], [4.187, 0.811, 6.089], [7.568, 8.087, 6.19], [6.368, 3.982, 8.267], [7.666, 4.291, 5.991], [4.337, 5.955, 11.16], [9.73, 7.758, 7.672], [4.169, 1.184, 12.238], [4.166, 2.169, 8.283], [6.827, 10.3, 12.901], [9.373, 4.705, 7.926], [8.958, 2.087, 12.306], [1.543, 0.058, 15.863], [4.168, 9.656, 14.152], [4.89, 8.663, 6.544], [9.952, 1.668, 14.712], [7.984, 7.536, 12.602], [5.318, 7.228, 10.857], [7.254, 5.682, 9.863], [7.859, 7.778, 11.003], [3.679, 10.112, 8.382], [10.27, 10.38, 7.399], [7.473, 0.076, 9.639], [9.988, 9.17, 8.413], [6.169, 7.696, 6.999], [6.127, 0.39, 8.564], [6.732, 7.181, 10.044], [9.337, 2.832, 13.75], [9.416, 6.224, 5.642], [9.2, 7.764, 6.137], [8.398, 1.399, 9.725], [3.362, 2.442, 12.702], [1.275, 6.443, 13.905], [9.353, 6.838, 13.037], [0.397, 7.277, 12.883], [8.571, 9.499, 9.09], [10.389, 3.931, 8.938], [3.025, 6.476, 10.301], [6.927, 10.326, 11.182], [7.08, 3.273, 10.804], [0.801, 7.007, 11.303], [8.083, 9.083, 13.117], [9.216, 4.729, 6.295], [3.746, 9.859, 6.762], [6.428, 7.874, 8.623], [5.076, 3.48, 6.134], [2.205, 9.547, 6.222], [0.645, 10.102, 6.066], [0.906, 2.618, 6.396], [0.977, 9.071, 9.033], [0.717, 1.18, 5.594], [4.909, 4.629, 10.417], [3.995, 2.358, 6.663], [5.842, 6.102, 6.701], [2.51, 2.918, 6.27], [4.596, 0.791, 9.045], [4.201, 0.82, 10.618], [0.59, 2.769, 8.016], [10.373, 3.712, 5.72], [0.556, 8.875, 13.193], [10.183, 8.895, 5.371], [7.952, 3.395, 14.361], [5.671, 1.189, 12.883], [4.104, 5.75, 12.733], [9.688, 4.596, 22.807], [3.59, 3.873, 18.803], [8.282, 4.458, 18.146], [9.134, 6.409, 18.562], [0.939, 0.461, 23.1], [6.188, 8.37, 24.197], [2.684, 3.123, 24.199], [6.188, 9.843, 22.808], [3.874, 0.276, 20.793], [10.147, 2.334, 20.316], [6.187, 1.871, 22.614], [9.4, 0.826, 19.108], [8.317, 8.235, 20.614], [4.436, 1.826, 24.572], [0.937, 1.831, 24.572], [4.728, 7.903, 20.56], [7.23, 1.306, 18.905], [9.687, 3.125, 24.2], [2.689, 9.846, 22.814], [9.56, 6.587, 20.473], [6.184, 3.122, 24.199], [3.135, 8.8, 18.269], [0.937, 7.079, 24.573], [9.69, 8.374, 24.201], [3.543, 4.32, 16.783], [2.688, 1.874, 22.614], [3.372, 1.038, 17.767], [4.437, 0.46, 23.099], [4.435, 5.708, 23.093], [7.991, 7.416, 17.13], [6.19, 7.12, 22.61], [6.457, 7.72, 18.71], [7.933, 1.827, 24.571], [9.639, 9.825, 20.487], [4.786, 5.13, 20.959], [3.543, 1.84, 19.607], [7.938, 7.077, 24.566], [0.936, 5.713, 23.097], [6.401, 3.92, 20.769], [0.933, 4.274, 24.626], [8.107, 2.871, 20.127], [1.675, 2.711, 20.021], [7.817, 5.572, 16.531], [4.436, 4.268, 24.62], [4.867, 6.25, 19.231], [10.151, 3.952, 19.065], [9.693, 1.876, 22.616], [2.688, 8.372, 24.199], [6.431, 8.032, 16.029], [6.484, 4.858, 18.978], [0.324, 8.28, 20.021], [7.809, 0.193, 21.007], [7.936, 4.269, 24.622], [7.948, 5.446, 21.043], [9.69, 9.846, 22.812], [6.005, 10.189, 19.281], [5.568, 2.315, 19.744], [6.186, 4.593, 22.807], [6.452, 8.879, 20.655], [6.59, 0.526, 17.06], [4.439, 7.075, 24.566], [2.686, 7.123, 22.612], [9.698, 7.125, 22.613], [1.683, 5.077, 17.385], [7.936, 5.708, 23.095], [0.747, 5.618, 20.948], [2.684, 4.596, 22.811], [7.937, 0.458, 23.099], [4.439, 9.516, 24.624], [7.936, 9.518, 24.625], [0.94, 9.522, 24.629], [1.723, 4.724, 19.309], [7.706, 2.711, 17.422], [2.495, 8.975, 10.599], [5.052, 9.317, 17.316], [4.496, 6.187, 17.258], [5.294, 3.996, 15.729], [2.721, 2.622, 15.813], [3.19, 5.467, 15.197], [5.317, 6.324, 14.778], [7.607, 0.548, 14.184], [4.159, 0.354, 15.374], [2.624, 8.625, 20.397], [2.147, 4.18, 13.589], [1.778, 7.3, 16.179], [9.467, 8.482, 16.32], [9.835, 10.036, 14.702], [5.635, 9.303, 13.549], [3.765, 8.34, 14.993], [3.391, 10.299, 12.858], [9.726, 3.506, 10.314], [0.708, 0.448, 20.994], [6.486, 2.161, 15.34], [2.831, 6.436, 19.561]]}, "structure_after_r2SCAN": {"cell_angstrom": [10.5, 10.5, 30.0], "elements": "Si Si Si O O Si O Si O O O O O Si O Si O Si O O O Si O O Si O O O O O Si Si Si O Si Si O Si O O O O Si O Si O O O O O Si Si O O O Si Si O O O Si O O Si O O O O O O O O O O Hf O Hf Hf Hf O O Hf O O O O O O Hf Hf O Hf Hf O O Hf Hf O O Hf Hf Hf O O O Hf O Hf O Hf Hf O O O O O Hf O O Hf O O O O O O O O O O Hf O O O O O Hf O O Hf O O O Hf O Sr Th O O O O Th O O Th Th Sr O Th O O O O O Th O", "tags": "0111111110000101010111011111001000110011111001111100000000010000100101112111222211211221122121221212212121112212111211221111212112112221212222211111111111111111111111", "positions_angstrom": [[6.223, 4.49, 6.739], [6.398, 4.329, 9.816], [8.532, 2.541, 10.788], [10.464, 3.888, 13.446], [6.885, 6.556, 13.152], [1.628, 5.729, 10.477], [0.949, 5.157, 9.162], [2.783, 0.896, 16.128], [1.947, 4.476, 11.383], [4.187, 0.811, 6.089], [7.568, 8.087, 6.19], [6.368, 3.982, 8.267], [7.666, 4.291, 5.991], [4.366, 5.959, 11.111], [9.73, 7.758, 7.672], [4.206, 1.116, 12.235], [4.166, 2.169, 8.283], [6.886, 10.221, 12.854], [9.373, 4.705, 7.926], [8.97, 2.006, 12.234], [1.566, -0.079, 15.807], [4.215, 9.545, 14.093], [4.89, 8.663, 6.544], [10.06, 1.606, 14.593], [8.047, 7.463, 12.538], [5.362, 7.226, 10.855], [7.274, 5.664, 9.862], [7.932, 7.752, 10.949], [3.679, 10.112, 8.382], [10.27, 10.38, 7.399], [7.474, 0.079, 9.607], [9.988, 9.17, 8.413], [6.169, 7.696, 6.999], [6.127, 0.39, 8.564], [6.769, 7.169, 10.025], [9.375, 2.758, 13.662], [9.416, 6.224, 5.642], [9.2, 7.764, 6.137], [8.385, 1.413, 9.663], [3.388, 2.362, 12.712], [1.336, 6.381, 13.826], [9.418, 6.779, 12.986], [0.456, 7.225, 12.811], [8.571, 9.499, 9.09], [10.389, 3.931, 8.938], [3.073, 6.483, 10.23], [6.961, 10.293, 11.157], [7.077, 3.257, 10.809], [0.85, 6.954, 11.24], [8.128, 9.0, 13.082], [9.216, 4.729, 6.295], [3.746, 9.859, 6.762], [6.428, 7.874, 8.623], [5.076, 3.48, 6.134], [2.205, 9.547, 6.222], [0.645, 10.102, 6.066], [0.906, 2.618, 6.396], [0.977, 9.071, 9.033], [0.717, 1.18, 5.594], [4.922, 4.618, 10.399], [3.995, 2.358, 6.663], [5.842, 6.102, 6.701], [2.51, 2.918, 6.27], [4.596, 0.791, 9.045], [4.223, 0.795, 10.618], [0.59, 2.769, 8.016], [10.373, 3.712, 5.72], [0.622, 8.821, 13.111], [10.183, 8.895, 5.371], [7.995, 3.291, 14.311], [5.704, 1.114, 12.884], [4.121, 5.734, 12.684], [9.75, 4.368, 22.676], [3.637, 3.674, 18.684], [8.358, 4.278, 17.982], [9.189, 6.222, 18.442], [1.001, 0.233, 22.969], [6.25, 8.141, 24.066], [2.746, 2.894, 24.068], [6.25, 9.615, 22.676], [3.967, 0.085, 20.692], [10.194, 2.13, 20.159], [6.249, 1.642, 22.483], [9.45, 0.623, 18.96], [8.385, 8.031, 20.531], [4.498, 1.598, 24.441], [1.0, 1.603, 24.441], [4.789, 7.71, 20.464], [7.278, 1.114, 18.778], [9.75, 2.896, 24.068], [2.751, 9.618, 22.682], [9.616, 6.386, 20.341], [6.247, 2.893, 24.068], [3.203, 8.592, 18.156], [1.0, 6.851, 24.442], [9.753, 8.146, 24.07], [3.582, 4.18, 16.673], [2.75, 1.645, 22.483], [3.388, 0.848, 17.706], [4.5, 0.231, 22.968], [4.497, 5.479, 22.961], [8.056, 7.235, 17.008], [6.253, 6.891, 22.479], [6.536, 7.528, 18.616], [7.996, 1.598, 24.439], [9.699, 9.619, 20.332], [4.848, 4.916, 20.842], [3.594, 1.655, 19.518], [8.001, 6.848, 24.435], [0.999, 5.484, 22.965], [6.476, 3.717, 20.626], [0.996, 4.045, 24.494], [8.17, 2.658, 20.034], [1.723, 2.509, 19.924], [7.903, 5.396, 16.391], [4.498, 4.039, 24.489], [4.948, 6.06, 19.118], [10.209, 3.741, 18.923], [9.756, 1.647, 22.484], [2.75, 8.143, 24.068], [6.484, 7.839, 15.94], [6.564, 4.666, 18.852], [0.384, 8.068, 19.904], [7.883, -0.012, 20.881], [7.998, 4.04, 24.49], [8.023, 5.232, 20.921], [9.752, 9.618, 22.681], [6.082, 9.99, 19.154], [5.626, 2.128, 19.609], [6.249, 4.365, 22.676], [6.515, 8.68, 20.517], [6.574, 0.383, 16.943], [4.501, 6.846, 24.435], [2.748, 6.895, 22.481], [9.76, 6.897, 22.482], [1.725, 4.945, 17.305], [7.998, 5.48, 22.964], [0.796, 5.404, 20.835], [2.747, 4.367, 22.679], [8.0, 0.229, 22.968], [4.502, 9.288, 24.493], [7.998, 9.29, 24.494], [1.002, 9.293, 24.498], [1.785, 4.524, 19.199], [7.772, 2.522, 17.314], [2.507, 8.975, 10.572], [5.109, 9.141, 17.185], [4.571, 6.01, 17.181], [5.311, 3.881, 15.592], [2.741, 2.478, 15.773], [3.215, 5.352, 15.127], [5.381, 6.147, 14.666], [7.687, 0.476, 14.121], [4.178, 0.239, 15.315], [2.678, 8.389, 20.271], [2.136, 4.127, 13.484], [1.812, 7.193, 16.114], [9.501, 8.356, 16.248], [9.9, 9.961, 14.626], [5.695, 9.229, 13.521], [3.833, 8.228, 14.942], [3.436, 10.206, 12.814], [9.718, 3.521, 10.312], [0.763, 0.224, 20.863], [6.522, 2.037, 15.241], [2.906, 6.229, 19.481]]}, "run_times": ["melt and quench of 2 cells with the learned potential PET-MAD, 64 runs (166 atoms): 2,112 to 5,669 s each on 4 vCPUs (AMD EPYC, Intel Xeon).", "r²SCAN relaxation, 128 runs (166 atoms): 172 to 1,540 s each on 16 vCPUs (AMD EPYC, Intel Xeon).", "HSE06 single point, 4 runs (166 atoms): 456 to 964 s each on 16 vCPUs (AMD EPYC, Intel Xeon)."]}